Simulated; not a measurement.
{"formula": "ScVO4", "space_group": "I4_1/amd", "property": "Seebeck coefficient against doping and temperature", "of": {"carriers": "holes"}, "method": {"name": "Boltzmann equation at a constant relaxation time, on HSE06's bands with spin–orbit coupling, as our own script fitted them to its levels and r²SCAN's", "program": "The DFT code and BoltzTraP2 26.3.1", "known_error": "In our only tests with gaps over 1 eV in r²SCAN, on three oxides and TiCoSb, whose gaps reach 2.2 eV, it fell short of all 14 measured coefficients, typically by a third."}, "notes": ["BoltzTraP2 interpolated the bands from 81 k-points that symmetry leaves distinct, and misses further points near the edges by about 1 meV.", "Each mass is that of one parabolic band with as many holes and the same conductivity or Seebeck coefficient.", "The values without an axis are for grains of all orientations side by side.", "While one sign of carrier conducts, the coefficient depends on how the relaxation time changes with energy, and not on its length. The second set of values has scattering in proportion to the density of states, which in doped crystals missed measurements by more, nearly always falling short, and sometimes had the wrong sign.", "Doping only moves the Fermi level in the static crystal's bands, which is crude at 10²¹ per cm³. Phonon drag and polarons are left out, and whether the crystal can be so doped or so heated isn't calculated.", "The remaining notes are on the crystal's structure and ground state.", "In our tests on thirteen oxides of pentavalent V, the gap in r²SCAN was from 13% narrower than the measured one to 30% wider, and more often wider."], "caution": "Some of these results are doubtful; see the notes after them.", "structure": {"origin_choice": 2, "cell": {"a": 6.78, "c": 6.118}, "sites": [["Sc", "4a", 0, 0.75, 0.125], ["V", "4b", 0, 0.25, 0.375], ["O", "16h", 0, 0.0571, 0.197]], "relaxed_in": "r²SCAN", "starting_structure": "a measured one from the Crystallography Open Database"}, "values": {"net_doping_per_cm3": [1e+18, 1e+19, 1e+20, 1e+21], "seebeck_coefficient_microvolt_per_K": {"300 K": [669, 471, 276, 106], "600 K": [764, 566, 369, 185], "900 K": [828, 629, 432, 243]}, "seebeck_coefficient_with_scattering_by_density_of_states_microvolt_per_K": {"300 K": [622, 425, 232, 71], "600 K": [705, 507, 310, 124], "900 K": [756, 558, 360, 170]}, "seebeck_coefficient_by_axis_microvolt_per_K": {"a": {"300 K": [662, 464, 269, 99], "600 K": [755, 557, 360, 178], "900 K": [821, 623, 426, 238]}, "c": {"300 K": [699, 501, 305, 127], "600 K": [790, 592, 394, 203], "900 K": [844, 646, 448, 254]}}, "conductivity_over_relaxation_time_1e18_per_ohm_m_s": {"300 K": [0.0083, 0.084, 0.84, 8.3], "600 K": [0.0081, 0.081, 0.81, 7.9], "900 K": [0.0075, 0.075, 0.75, 7.3]}, "conductivity_over_relaxation_time_by_axis_1e18_per_ohm_m_s": {"a": {"300 K": [0.01, 0.1, 1.0, 9.4], "600 K": [0.0091, 0.091, 0.91, 8.6], "900 K": [0.0082, 0.082, 0.82, 7.8]}, "c": {"300 K": [0.0049, 0.049, 0.5, 6.2], "600 K": [0.006, 0.06, 0.61, 6.5], "900 K": [0.0062, 0.062, 0.62, 6.2]}}, "fermi_level_below_the_valence_band_top_eV": {"300 K": [-0.14, -0.08, -0.01, 0.09], "600 K": [-0.33, -0.21, -0.09, 0.06], "900 K": [-0.55, -0.37, -0.19, 0.01]}, "conductivity_mass_in_electron_masses": {"300 K": [3.4, 3.4, 3.4, 3.4], "600 K": [3.5, 3.5, 3.5, 3.6], "900 K": [3.7, 3.8, 3.8, 3.9]}, "seebeck_mass_in_electron_masses": {"300 K": [3.9, 3.9, 3.9, 3.9], "600 K": [4.1, 4.1, 4.1, 4.2], "900 K": [4.4, 4.4, 4.5, 4.6]}, "highest_power_factor_over_relaxation_time_1e10_W_per_m_K2_s": {"300 K": 9.6, "600 K": 27, "900 K": 43}, "doping_at_that_power_factor_per_cm3": {"300 K": 7e+20, "600 K": 1e+21, "900 K": 1e+21}, "seebeck_coefficient_at_that_power_factor_microvolt_per_K": {"300 K": 130, "600 K": 185, "900 K": 243}, "gap_of_these_bands_eV": 4.16}, "ground_state": {"method": "r²SCAN", "program": "dft", "energy_above_hull_meV_per_atom": 0, "magnetic_order": "none"}, "notes_on_the_results": {"notes": ["The bands are r²SCAN's, corrected by a fit to HSE06's own levels at 47 k-points. Near the edges the fit misses a point that is left out of it by about 2 meV, on average.", "The bands have a gap of 4.16 eV, against a gap of 3.02 eV in r²SCAN with spin–orbit coupling.", "Within 0.3 eV of their top, the valence bands have maxima at Γ (one valley), at a point near k = (0, 0, 0.26) (2 valleys, 0.25 eV lower), at a point near k = (0, 0, 0.29) (2 valleys, 0.26 eV lower) and at the zone-boundary point k = (0.5, 0, 0.5) (4 valleys, 0.28 eV lower). Here k is in the reciprocal axes of the conventional cell. Valleys with a barrier of under 15 meV between them count as one.", "The highest power factor is sought among the dopings of 10¹⁷ to 10²¹ per cm³ that give the coefficient the carriers' own sign, and leave the Fermi level within 0.5 eV of the gap. At 600 and 900 K it is still rising at one of those limits."]}, "run_times": {"this_property": ["r²SCAN+SOC single point with band energies, 2 runs (12 atoms, 4×4×4 k-mesh): 20 s (bands at 36 k-points) and 32 s (bands at 69 k-points) on 16 vCPUs (Intel Xeon).", "r²SCAN+SOC single point with band energies (12 atoms, 4×4×4 k-mesh, bands at 6 k-points): 57 s on 4 vCPUs (Intel Xeon).", "Gaussian-process model of a hybrid's correction to the bands, 3 runs: 1 to 2 s each on 4 vCPUs (AMD EPYC), summing to 5 s.", "HSE06+SOC single point with band energies, 2 runs (12 atoms, 3×3×3 k-mesh, light settings): 6.2 min (bands at 23 k-points) and 8.4 min (bands at 18 k-points) on 16 vCPUs (AMD EPYC).", "BoltzTraP2, band interpolation and Boltzmann transport (12 atoms, 11 bands, 81 irreducible k-points): 11 s on 4 vCPUs (AMD EPYC).", "BoltzTraP2, band interpolation and search for valleys (12 atoms, 11 bands, 81 irreducible k-points): 3 s on 4 vCPUs (AMD EPYC).", "Together these used 4.2 vCPU-hours."]}}